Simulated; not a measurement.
{"formula": "Co2NbTe3", "space_group": "P2_1/m", "property": "magnetic ground state among collinear orders", "method": {"name": "r²SCAN+rVV10", "program": "dft", "known_error": "On metals of V to Ni other than oxides and halides in our tests, it told rightly whether a magnet has a net moment or is an antiferromagnet in 82 of 96, made strong magnets' net moments 14% too large on average, and gave moments to 13 of 22 that have no magnetic order. Its competing phases and elements may have used any of our builds. Put on one zero, their energies agreed within 0.13 meV per atom in nine of ten, but about one magnetic run in fifty ended in another state."}, "notes": ["The moments are spins alone, and a site's is that within a sphere whose radius is about 0.4 of its atom's shortest bond.", "A label such as Co1 counts that element's sites, in the structure's order.", "The values with spin–orbit coupling rest on a further run, with no atom moved and the spins started along c. All the others leave it out.", "Plain r²SCAN's moments in the antiferromagnetic metals that we tested were about right where the measured ones are large, but 1 to 2 μB too high where those are about 2 μB or less. Plain r²SCAN also gives moments, small or large, to many metals that have no magnetic order.", "r²SCAN puts the magnetic metals Cr, Fe and Co too low in energy beside many of their compounds, so this crystal's energy above the hull may be too high."], "caution": "Some of these results are doubtful; see the notes after them.", "values": {"magnetic_order": "antiferromagnetic", "kind_of_order_is_decided_in_this_method": false, "net_moment_μB_per_formula_unit": 0.0, "site_moments_μB": {"Co1": [1.18, -1.18], "Co2": [1.64, -1.64], "Nb": [0.16, -0.16]}, "with_spin_orbit": {"sizes_of_spin_moments_μB": {"Co": {"from": 1.18, "to": 1.64}, "Nb": 0.16}}, "without_it_on_the_same_k_points": {"sizes_of_spin_moments_μB": {"Co": {"from": 1.18, "to": 1.64}, "Nb": 0.16}}, "list_of_orders": [{"order": "the ground state's order (spins opposed in none of the Co1–Co1 pairs at 2.52 Å, none of the Co2–Co2 pairs at 2.56 Å, all of the Co1–Co2 pairs at 4.04 Å and none at 6.33 Å)", "energy_meV_per_magnetic_atom": -2.6}, {"order": "parallel spins", "energy_meV_per_magnetic_atom": 0}, {"order": "spins opposed in none of the Co1–Co1 pairs at 2.52 Å, none of the Co2–Co2 pairs at 2.56 Å, all of the Co1–Co2 pairs at 4.04 Å and all at 6.33 Å", "energy_meV_per_magnetic_atom": 0.1}, {"order": "spins opposed in all of the Co1–Co1 pairs at 2.52 Å, none of the Co2–Co2 pairs at 2.56 Å, none of the Co1–Co2 pairs at 4.04 Å and none at 6.33 Å (0.5 to 1.7 μB on Co)", "energy_meV_per_magnetic_atom": 61}]}, "structure": {"cell": {"a": 7.565, "b": 3.751, "c": 10.252, "beta": 108.47}, "sites": [["Co", "2e", 0.0297, 0.25, 0.4285], ["Co", "2e", 0.587, 0.25, 0.0819], ["Nb", "2e", 0.2043, 0.25, 0.6988], ["Te", "2e", 0.5806, 0.25, 0.8301], ["Te", "2e", 0.7311, 0.25, 0.5016], ["Te", "2e", 0.9468, 0.25, 0.1653]], "relaxed_in": "r²SCAN+rVV10", "starting_structure": "a calculated one from the Alexandria database"}, "ground_state": {"method": "r²SCAN+rVV10", "program": "dft", "energy_above_hull_meV_per_atom": 62}, "notes_on_the_results": {"notes": ["By their coarse meshes of k-points, the list's energies can be several meV off.", "The magnetic order is undecided, since the lowest states are too close to rank with confidence. One of them has a net moment of 0.6 μB per formula unit, and the values are for another. Spins are parallel out to 3.75 Å, and opposed in all of the Co1–Co2 pairs at 4.04 Å and in all at 5.28 Å.", "This is the lowest state found from 32 collinear starts. The list's distances and energies, per Co, are from rougher runs with fewer k-points, on the structure relaxed from parallel spins. With the two compared states relaxed and with the full k-points, this state lies 4.1 meV per Co below parallel spins. The list leaves out further states, from +2.3 up."]}}